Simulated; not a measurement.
{"material": "P4/mmm TiAlN₂(001) [rock salt (100)] on P4/mmm MnAl(101)", "family": "joints between two conductors", "design": {"substrate": "MnAl", "film": "TiAlN2", "fit": 1}, "method": "One abrupt interface between two stoichiometric slabs in vacuum, at 0 K, with the film strained to the substrate. Indices are on the axes of each space group's standard setting. Each crystal was relaxed beforehand in r²SCAN+rVV10 in VASP. The learned potential PET-MAD ranked its faces and endings, and with D3 chose the arrangement, and but for magnetic metals and some other magnets set the film's thinning and inner displacements and each slab's far face, which DFT holds as they are. r²SCAN+rVV10 in our DFT code (PAW, 480 eV, dipole correction) relaxed up to 6 Å on each side of the interface, and the same atoms of each slab alone, for up to three pairs of endings. The values are those of the pair with the highest work of separation less the cost of its two cuts, which is the potential's less what the bare slabs gain in DFT.", "check_against_measurements": {"summary": "The works were compared with published values for 30 pairs. The 6 pairs of solid elements, whose values rest on estimated surface energies, were 0.27 J/m² off (root mean square), but the 24 of a metal on a carbide, nitride or boride, mostly measured as liquid drops and then raised by 28% (the median by which the solid metals' calculated surface energies exceed their liquids' measured surface tensions), were 1.3 J/m² too high on average, and their differences hardly beat predicting none (1.15 against 1.26 J/m²). The work functions of 41 faces, nearly all of elements, were 0.31 eV off, and 0.11 eV too low on average. Works between other compounds, and the distance, are unchecked. About a fifth of the library was added after this comparison: most of its magnets, ordered alloys and semimetals, every crystal of over 24 atoms, and those with Pr, Nd or a noble gas.", "properties": {"work of separation": {"bar": "missed, with an error in a change of 1.18 J/m², against a bar of 0.45 and 1.44 for predicting no change", "least_change_taken_as_resolved": "1.45 J/m²"}, "contact potential": {"bar": "missed, with an error in a change of 0.41 eV, against a bar of 0.30 and 0.82 for predicting no change", "least_change_taken_as_resolved": "0.45 eV"}}}, "warnings": ["r²SCAN often makes a magnetic metal's moments too large, as it may MnAl's.", "Under this face, TiAlN₂'s ordered cell has planes with unlike shares of Al and Ti, where a random alloy's are alike. So its bare levels and the values belong to this ordering and ending, and needn't be the alloy's.", "TiAlN₂ is a small ordered cell, which stands for a crystal whose mixed atoms are usually disordered.", "Nothing tests how far the two crystals would react in time, or whether this interface could be grown. Other faces, endings or oxygen contents can give very different values."], "substrate": {"formula": "MnAl", "space_group": "P4/mmm", "lattice_lengths_A": [2.79, 2.79, 3.52], "face": "(101)", "cells_in_the_ending": 1, "outer_planes_before_relaxing": "Mn₂Al₂, Mn₂Al₂ at 2.2 Å", "on_the_relaxed_bare_face": "each element's outermost atom lies at a depth of 0.0 Å for Al and 0.1 Å for Mn", "bare_work_function_eV": 4.73}, "film": {"formula": "TiAlN2", "space_group": "P4/mmm", "lattice_lengths_A": [2.923, 2.923, 4.207], "face": "(001)", "cells_in_the_ending": 1, "outer_planes_before_relaxing": "TiN, AlN at 2.1 Å", "on_the_relaxed_bare_face": "each element's outermost atom lies at a depth of 0.0 Å for N, 0.0 Å for Ti and 2.1 Å for Al", "note": "The lattice lengths are the unstrained crystal's, and the bare levels the strained film's.", "bare_work_function_eV": 1.68}, "fit": "3 cells of TiAlN₂(001) on 1 of MnAl(101), with [100] along [010], in 25.1 Å² and 60 atoms; the film is strained by +2.4% and −4.5% in the plane and +1.0% along its normal", "values": {"work_of_separation_J_per_m2": 2.46, "shortest_distance_across_A": 2.17, "contact_potential_eV": -3.05}, "standard_errors": {}, "definitions": {"work_of_separation_J_per_m2": "The energy to part the interface into two relaxed slabs, with the film still strained.", "shortest_distance_across_A": "The shortest distance between an atom of the substrate and one of the film.", "contact_potential_eV": "The film's work function less the substrate's, on the bare faces that join."}, "search": ["the learned potential PET-MAD, with D3's dispersion, relaxed 32 placings of 2 pairs of endings, and has a work of separation of 2.42 J/m² for this one", "MnAl ends, before relaxing and in one cell of its face, in Mn₂Al₂, Mn₂Al₂ at 2.2 Å", "TiAlN₂ ends, before relaxing and in one cell of its face, in TiN, AlN at 2.1 Å", "MnAl's (101) is (111) on the fcc-like axes that are often used for it", "TiAlN₂'s indices are on its ordered cell's axes, and its (001) is the (100) face of its parent rock salt", "the potential has no spin, and was given Cr in place of Mn", "in the search, magnetic MnAl kept its bulk's structure throughout"], "other_endings": ["in the same DFT with TiAlN₂ ending in AlN, TiN at 2.1 Å, which ranks 0.74 J/m² behind: contact potential −2.22 eV and work of separation 1.75 J/m², with a bare work function of 2.50 eV for TiAlN₂ and N–Mn nearest across (its joined cell's furthest atom, of Mn, moved 0.58 Å)"], "bonding": "shortest distance across 2.17 Å (N–Mn, the film's atom first); contacts within 1.17 times their covalent radii and 0.7 Å of both atoms' shortest: N–Mn 4.0 per nm² at 2.17 Å, Ti–Al 12.0 per nm² at 2.79–3.15 Å, Ti–Mn 16.0 per nm² at 2.84–2.89 Å", "magnetism": ["bulk MnAl is antiferromagnetic, with 3.1 µB on Mn, which came lowest from 6 collinear starts in VASP's r²SCAN before it was relaxed, by 30 meV for each magnetic atom; longer and non-collinear orders weren't tried, and the real crystal's may differ", "in our DFT code's spheres, which differ from VASP's, its magnetic atoms nearest the interface have 3.0 to 3.5 µB on Mn, against 3.7 µB on Mn at the bare face; inside the slab they have 3.1 to 3.2 µB on Mn", "MnAl's cells are counted as magnetic ones, and its slab's moments needn't cancel", "with spins started as in the bulk, the joined cell has 0.5 µB, and its parts 0.0"], "moments_of_the_structures_atoms_bohr_magnetons": [3.64, 0.03, -3.65, -0.02, 3.15, -0.01, -3.14, 0.01, 3.1, 0.0, -3.15, -0.0, 3.24, -0.01, -3.12, -0.0, 3.18, -0.0, -2.99, -0.01, 3.51, -0.05, -3.03, 0.02, 0.0, 0.0, -0.01, -0.0, -0.0, -0.0, 0.0, 0.0, -0.0, 0.0, -0.29, 0.01, 0.0, 0.0, 0.01, 0.0, -0.0, 0.0, -0.01, 0.0, -0.0, -0.0, 0.13, 0.01, 0.0, 0.0, 0.01, -0.0, 0.0, 0.0, -0.02, 0.0, -0.0, -0.0, 0.16, -0.01], "structure": {"cell_A": [[2.79, 0.0, 0.0], [0.0, 8.984, 0.0], [0.0, 0.0, 38.4]], "symbols": "Mn Al Mn Al Mn Al Mn Al Mn Al Mn Al Mn Al Mn Al Mn Al Mn Al Mn Al Mn Al Al N Ti N Al N Ti N Al N Ti N Al N Ti N Al N Ti N Al N Ti N Al N Ti N Al N Ti N Al N Ti N", "substrate_atoms": 24, "positions_from_the_learned_potential_A": [[0.0, 0.32, 7.12], [1.4, 7.06, 7.12], [0.0, 4.81, 7.12], [1.4, 2.56, 7.12], [0.0, 2.05, 9.3], [1.4, 8.79, 9.3], [0.0, 6.54, 9.3], [1.4, 4.3, 9.3], [0.0, 3.78, 11.49], [1.4, 1.54, 11.49], [0.0, 8.28, 11.49], [1.4, 6.03, 11.49], [0.0, 5.52, 13.68], [1.4, 3.27, 13.68], [0.0, 1.03, 13.68], [1.4, 7.76, 13.68], [0.0, 7.25, 15.86], [1.4, 5.0, 15.86], [0.0, 2.76, 15.86], [1.4, 0.51, 15.86], [0.0, 0.0, 18.05], [1.4, 6.74, 18.05], [0.0, 4.49, 18.05], [1.4, 2.25, 18.05], [2.78, 1.3, 31.2], [1.38, 8.78, 31.28], [1.39, 8.78, 29.11], [2.78, 1.3, 29.11], [2.78, 1.3, 27.02], [1.39, 8.78, 27.02], [1.39, 8.79, 24.91], [2.78, 1.3, 24.95], [2.78, 1.25, 22.77], [1.39, 8.79, 22.87], [1.38, 8.77, 20.43], [2.78, 1.29, 20.84], [2.78, 7.29, 31.2], [1.38, 5.79, 31.28], [1.39, 5.79, 29.11], [2.78, 7.29, 29.11], [2.78, 7.29, 27.02], [1.39, 5.79, 27.02], [1.39, 5.79, 24.9], [2.78, 7.29, 24.95], [2.78, 7.33, 22.79], [1.38, 5.77, 22.85], [1.38, 5.78, 20.68], [2.78, 7.28, 20.89], [2.78, 4.29, 31.2], [1.38, 2.79, 31.28], [1.39, 2.79, 29.11], [2.78, 4.29, 29.11], [2.78, 4.29, 27.02], [1.39, 2.79, 27.02], [1.39, 2.79, 24.9], [2.78, 4.29, 24.95], [2.78, 4.3, 22.8], [1.38, 2.81, 22.83], [1.39, 2.82, 20.7], [2.78, 4.31, 20.76]], "relaxed_positions_A": [[0.0, 0.32, 7.12], [1.4, 7.06, 7.12], [0.0, 4.81, 7.12], [1.4, 2.56, 7.12], [0.0, 2.05, 9.3], [1.4, 8.79, 9.3], [0.0, 6.54, 9.3], [1.4, 4.3, 9.3], [0.0, 3.78, 11.49], [1.4, 1.54, 11.49], [0.0, 8.28, 11.49], [1.4, 6.03, 11.49], [0.0, 5.47, 13.79], [1.4, 3.25, 13.64], [0.0, 1.0, 13.64], [1.4, 7.73, 13.69], [-0.0, 7.24, 15.91], [1.4, 4.93, 16.14], [-0.0, 2.75, 15.74], [1.4, 0.54, 15.82], [-0.0, 0.2, 18.05], [1.4, 6.89, 18.13], [-0.0, 4.59, 18.69], [1.4, 2.51, 17.87], [2.79, 1.43, 31.36], [1.39, 8.91, 31.44], [1.39, 8.91, 29.27], [2.79, 1.43, 29.27], [2.79, 1.43, 27.17], [1.39, 8.91, 27.17], [1.39, 8.92, 25.06], [2.79, 1.43, 25.1], [2.79, 1.41, 22.85], [1.39, 8.93, 22.99], [1.39, 8.88, 20.56], [2.79, 1.42, 20.92], [2.79, 7.42, 31.36], [1.39, 5.92, 31.44], [1.39, 5.92, 29.27], [2.79, 7.42, 29.27], [2.79, 7.42, 27.17], [1.39, 5.92, 27.17], [1.39, 5.91, 25.04], [2.79, 7.42, 25.08], [2.79, 7.46, 22.91], [1.39, 5.89, 22.96], [1.39, 5.95, 20.75], [2.79, 7.44, 20.99], [2.79, 4.42, 31.36], [1.39, 2.92, 31.44], [1.39, 2.92, 29.27], [2.79, 4.42, 29.27], [2.79, 4.42, 27.17], [1.39, 2.92, 27.17], [1.39, 2.93, 25.05], [2.79, 4.42, 25.1], [2.79, 4.4, 22.86], [1.39, 2.94, 22.95], [1.39, 2.9, 20.63], [2.79, 4.42, 20.85]], "largest_force_eV_per_A": 0.06}, "notes_on_the_results": {"warnings": ["The MnAl that is made as a ferromagnet has extra Mn (Fang et al., Sci. Rep. 8, 2525), which this crystal lacks."]}, "run_times": ["structure search with the learned potential PET-MAD and D3 (60 atoms): 115 s on 16 vCPUs (AMD EPYC).", "r²SCAN+rVV10 relaxation of a slab in our DFT code, 5 runs (24 to 60 atoms): 28 to 1,303 s each on 16 vCPUs (AMD EPYC).", "r²SCAN+rVV10 single point of a slab in our DFT code, 5 runs (24 to 60 atoms): 16 to 150 s each on 16 vCPUs (AMD EPYC, Intel Xeon).", "r²SCAN+rVV10 relaxation of a slab in our DFT code (36 atoms): 132 s on 16 vCPUs (AMD EPYC)."]}